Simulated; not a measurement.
{"formula": "La6Ru2Zn", "space_group": "C2/m", "property": "electric field gradients and quadrupole couplings", "method": {"name": "r²SCAN", "program": "dft", "known_error": "In our tests on 74 crystals, 83 quadrupole couplings of various elements lay typically 10% from the measured ones, and within 25% four times in five, though small ones can be far off."}, "notes": ["The gradients are for atoms at rest. Vzz is the tensor's principal value of largest size. A coupling is the size of eQVzz/h, for the isotope's tabulated quadrupole moment Q (Stone, IAEA, INDC(NDS)-0833, 2021). A site's number counts its element's sites in the structure's order."], "caution": "Some of these results are doubtful; see the notes after them.", "structure": {"cell": {"a": 10.468, "b": 5.306, "c": 9.23, "beta": 99.49}, "sites": [["La", "4i", 0.0648, 0, 0.3424], ["La", "4i", 0.3089, 0, 0.8861], ["La", "4i", 0.3822, 0, 0.3368], ["Ru", "4i", 0.2732, 0, 0.6207], ["Zn", "2a", 0, 0, 0]], "relaxed_in": "r²SCAN", "starting_structure": "a calculated one from the Alexandria database"}, "values": {"sites": {"La1": {"Vzz_1e21_V_per_m2": -8.35, "asymmetry": 0.45, "Vzz_axis": "towards a neighbouring Ru", "isotope": "139La", "quadrupole_coupling_size_MHz": 41.6, "highest_NQR_line_MHz": 8.72}, "La2": {"Vzz_1e21_V_per_m2": 18.0, "asymmetry": 0.26, "Vzz_axis": "towards a neighbouring Ru", "isotope": "139La", "quadrupole_coupling_size_MHz": 89.5, "highest_NQR_line_MHz": 19.0}, "La3": {"Vzz_1e21_V_per_m2": -5.81, "asymmetry": 0.03, "Vzz_axis": "towards a neighbouring Ru", "isotope": "139La", "quadrupole_coupling_size_MHz": 28.9, "highest_NQR_line_MHz": 6.2}, "Ru": {"Vzz_1e21_V_per_m2": 15.4, "asymmetry": 0.15, "isotope": "101Ru", "quadrupole_coupling_size_MHz": 171, "highest_NQR_line_MHz": 51.1}, "Zn": {"Vzz_1e21_V_per_m2": 1.52, "asymmetry": 0.68, "isotope": "67Zn", "quadrupole_coupling_size_MHz": 4.48, "highest_NQR_line_MHz": 1.25}}}, "ground_state": {"method": "r²SCAN", "program": "dft", "energy_above_hull_meV_per_atom": 56, "magnetic_order": "none"}, "notes_on_the_results": {"notes": ["At Ru and Zn, a coarser mesh of k-points may change the gradient by up to a quarter, or by 0.04 × 10²¹ V/m² where it is small."]}, "run_times": {"this_property": ["r²SCAN single point with electric field gradients, 2 runs (9 atoms): 34 s (720 k-points) and 51 s (1,600 k-points) on 16 vCPUs (AMD EPYC)."]}}